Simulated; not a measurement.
{"step": "CH3CH2C(O)CCHCHC* → CH3CH2CO* + CCHCHC*", "face": "Co(0001)", "about": "Part of a network of reactions for the thermal atomic layer deposition of Co on itself. The slab was cut from the crystal at rev-vdW-DF2's lattice (a = 2.478, c = 4.003 Å), and is 6.0 Å thick, with its lowest 50% of atoms held. It's a magnet in rev-vdW-DF2, with up to 1.7 μB on an atom, and the learned potentials that proposed its structures take no spin. In rev-vdW-DF2's tests of this slab with Cl, CO and an adatom, a finer k-mesh than the energies' moved an energy of adsorption by up to 0.02 eV (1.2%), a wider cell (where the site was the same) by 0.01 eV (0.7%), and more held layers by 0.02 eV (0.9%), where the percentages are of those energies' mean size. r²SCAN+rVV10 makes the clean slab a stronger magnet than rev-vdW-DF2 does (1.80 μB an atom against 1.67), and can stand apart on it: counted from CH₄ and H₂, it puts a C atom 0.67 eV higher, against at most 0.13 on the pure metals without spin.", "method": "Plane-wave PAW DFT in our DFT code. rev-vdW-DF2 made the structures and vibrations, from starts that learned potentials proposed, and r²SCAN+rVV10, optB88-vdW and RPBE are single points on those structures. optB88-vdW is close kin to rev-vdW-DF2, so their agreement shows little, and RPBE has no dispersion, so it binds large fragments too weakly. A star marks what is adsorbed. Each fragment is alone in its cell on a clean face, where a film that grows is crowded and rough. Energies are electronic, with no zero-point energy unless they say so. The slab is Co64, with its lowest 32 atoms held, in a cell of 0.85 nm² by 25 Å, with a dipole correction. Its k-mesh is 2×2 shifted for structures and 3×3 shifted for energies, which are extrapolated from a Gaussian smearing of 0.2 eV. Each energy had a search for lower electronic states. rev-vdW-DF2's also tested for a magnet, and the other methods have spin only where it found one. Wavenumbers are with the slab held still, so by the reduced mass the stretch of a bond to one of its atoms is too low, by up to about half where that atom is much the lighter. Reactants and products are each at their lowest found, and apart, from runs that aren't among those timed here. Atoms count as bonded within 1.22 times the sum of their covalent radii plus 0.1 Å, and hollows of different stacking aren't told apart.", "search": "The learned potential PET-MAD began 18 scans and 40 guesses with the bonds half made, and refined the lowest, which it also tried at 24 other places. Another learned potential climbed from 32 copies of the lowest tops. DFT tried 3 of the lowest paths, and a lower one may exist. Moves between sites and conformers are taken to be faster than the step. One calculator jumped between all these structures, which is the likely cause of any warning on its trajectory's energy.", "known_errors": ["Against 15 barriers of small molecules on Ru, Rh, Ir and NiAl, derived from measurements (three are those of functionals that match molecular beams, one of them RPBE), the mean absolute error was 0.41 eV (46% of the mean size) in rev-vdW-DF2, 0.50 (55%) in r²SCAN+rVV10, 0.35 (39%) in optB88-vdW and 0.16 (18%) in RPBE. On average rev-vdW-DF2 put the 7 from the gas 0.56 eV (77%) too low, the 5 splittings on the surface 0.29 eV (31%) too low and the 3 recombinations 0.28 eV (22%) too high. In rev-vdW-DF2, 29 differences between them of over 0.2 eV (0.87 on average) were 58% off, and 86% had the right sign. So rev-vdW-DF2 missed our pass mark (0.2 eV and 25%, with differences under 50% off and 85% right in sign). RPBE met it. Trends between faces are barely tested. No measured case had a halogen, a precursor or a large ligand, or was on Mo or a silicide.", "A random 162 steps were searched again on PET-MAD alone, about three times as hard and from another seed. In rev-vdW-DF2 its top was over 0.1 eV lower (about 14% of a typical barrier) in 24, and that much higher in 11. Only 10 of the lower ones were converged saddles that lead to the products, and those were at most 0.5 eV lower.", "As a test of the program alone, VASP made r²SCAN+rVV10 single points on the same structures for 1099 steps of smaller fragments without spin. Its barriers differed from our DFT code's by a mean 0.004 eV (0.6% of their mean size), and by at most 0.03."], "outcome": "The top is a saddle that was converged on DFT's forces, with a negative curvature along its mode. DFT relaxations from its two sides gave the structures before and after it. Those could stop at 0.05 eV/Å, so either may be a shelf and no true minimum.", "top_above_the_reactants_eV": {"rev-vdW-DF2": 0.52, "r²SCAN+rVV10": 0.83, "optB88-vdW": 0.53, "RPBE": 0.47, "range": "0.36 eV, 61% of their mean size (0.31 eV without RPBE)"}, "reaction_energy_eV": {"rev-vdW-DF2": 0.24, "r²SCAN+rVV10": 0.6, "optB88-vdW": 0.25, "RPBE": 0.1, "range": "0.50 eV, 168% of their mean size (0.36 eV without RPBE)", "signs": "agree"}, "rates": {"about": "By transition-state theory, at kT/h over the highest in free energy of the top and the two sides, with no tunnelling, diffusion or count of equivalent paths. Where two fragments meet, a constant is per site, and is to be multiplied by both coverages. The adsorbate's atoms vibrate harmonically on a rigid slab, with imaginary modes and those under 50 cm⁻¹ raised to that, which understates the entropy of what is loosely bound.", "°C": [200, 300, 400], "forward": {"rev-vdW-DF2_zero_point_change_to_the_top_eV": -0.04, "rev-vdW-DF2_prefactor_over_the_top_at_300_°C_per_s": "9.5e+12", "log10_rate_constant_per_s": {"rev-vdW-DF2": [7.8, 8.8, 9.4], "r²SCAN+rVV10": [4.5, 6.0, 7.1], "optB88-vdW": [7.7, 8.7, 9.3], "RPBE": [8.3, 9.2, 9.8], "range": [3.8, 3.2, 2.7], "range_without_RPBE": [3.3, 2.8, 2.3]}}, "backward": {"rev-vdW-DF2_zero_point_change_to_the_top_eV": 0.0, "rev-vdW-DF2_prefactor_over_the_top_at_300_°C_per_s": "2.9e+12", "log10_rate_constant_per_s": {"rev-vdW-DF2": [9.4, 9.9, 10.3], "r²SCAN+rVV10": [10.0, 10.4, 10.7], "optB88-vdW": [9.4, 9.9, 10.3], "RPBE": [8.5, 9.2, 9.7], "range": [1.5, 1.2, 1.0], "range_without_RPBE": [0.6, 0.5, 0.4]}}}, "in_rev-vdW-DF2": {"apart": {"CH3CH2C(O)CCHCHC*": "C to 3 Co (×2); C to 1 Co (×3); O to 2 Co", "CH3CH2CO*": "C to 2 Co; O to 2 Co", "CCHCHC*": "C to 3 Co (×2); C to 1 Co (×2)"}, "along_the_path": {"before": {"eV_against_the_top_on_the_structures_mesh": -0.38, "parting_C6–C7_Å": 1.44, "bonded": "C to 3 Co; C to 1 Co (×3); C to 2 Co; O to 2 Co"}, "top": {"eV_against_the_top_on_the_structures_mesh": 0.0, "parting_C6–C7_Å": 1.9, "bonded": "C to 3 Co (×2); C to 1 Co (×3); O to 1 Co"}, "after": {"eV_against_the_top_on_the_structures_mesh": -0.36, "parting_C6–C7_Å": 2.6, "bonded": "C to 3 Co (×2); C to 1 Co (×2); C to 2 Co; O to 2 Co"}}, "at_the_top": {"bonds_to_the_slab_Å": {"C1–Co(s)": [1.83, 1.9, 1.92], "C2–Co(s)": [2.18], "C4–Co(s)": [2.19], "C6–Co(s)": [1.86, 1.92, 1.95], "C7–Co(s)": [1.91], "O8–Co(s)": [2.01]}, "own_bonds_Å": {"C1–C2": 1.42, "C2–C4": 1.46, "C4–C6": 1.42, "C6–C7": 1.9, "C7–O8": 1.28, "C7–C9": 1.51, "C9–C12": 1.53}, "bader_charge_e": -1.36, "bader_charges_e": {"C1": -0.51, "C2": -0.08, "C4": -0.07, "C6": -0.47, "C7": 0.62, "O8": -1.09, "C9": 0.05, "C12": 0.02}, "work_function_eV": {"clean": 5.21, "with_it": 4.34}, "d_band_centre_of_the_bonded_atoms_when_clean_eV": -1.39, "moment_of_the_cell_μB": {"clean": 106.89, "with_it": 102.49}, "largest_move_of_a_slab_atom_Å": 0.12, "wavenumbers_cm-1": "257i 60 104 134 171 192 220 248 276 292 327 339 384 436 501 509 566 610 740 745 772 816 893 994 999 1028 1074 1125 1172 1223 1266 1278 1326 1349 1357 1409 1432 1442 2907 2918 2981 2993 3022 3037 3053", "structure_Å": "C1 0.00 0.00 1.21; C2 -0.52 0.99 2.09; H3 0.08 1.53 2.83; C4 -1.97 1.02 2.09; H5 -2.54 1.61 2.83; C6 -2.55 0.02 1.27; C7 -4.31 -0.33 1.89; O8 -4.98 0.76 1.98; C9 -4.28 -1.24 3.10; H10 -3.94 -0.63 3.95; H11 -3.53 -2.03 2.93; C12 -5.65 -1.84 3.41; H13 -5.61 -2.44 4.33; H14 -5.99 -2.51 2.59; H15 -6.41 -1.06 3.53; Co(s) -1.30 -0.79 0.06; Co(s) 1.22 -0.73 0.06; Co(s) -0.04 1.50 0.02; Co(s) -2.49 1.51 0.02; Co(s) -3.78 -0.76 0.11; Co(s) -5.03 1.46 0.10"}}, "doubts": ["Some of these results are doubtful; see the notes after them."], "notes_on_the_results": {"doubts": ["CH3CH2C(O)CCHCHC* changes the cell's moment by -3.5 μB in rev-vdW-DF2, but by -1.2 in r²SCAN+rVV10, so their magnetic states may differ.", "CCHCHC* changes the cell's moment by -4.0 μB in rev-vdW-DF2, but by -1.8 in r²SCAN+rVV10, so their magnetic states may differ.", "The top changes the cell's moment by -4.4 μB in rev-vdW-DF2, but by -1.8 in r²SCAN+rVV10, so their magnetic states may differ."]}, "run_times": ["a search for a fragment's poses with the learned potential PET-MAD (79 atoms): 1,033 s on 16 vCPUs (AMD EPYC).", "a search for a step's saddles with the learned potential PET-MAD (79 atoms): 738 s on 16 vCPUs (Intel Xeon).", "rev-vdW-DF2 search for a saddle and its ends in our DFT code, with the learned potential PET-MAD choosing the steps (79 atoms): 2,498 s on 16 vCPUs (Intel Xeon).", "rev-vdW-DF2 relaxation of a slab in our DFT code (64 atoms): 82 s on 16 vCPUs (Intel Xeon).", "rev-vdW-DF2 single point on a slab in our DFT code, with a search for lower electronic states, 3 runs (64 to 79 atoms): 125 to 431 s each on 16 vCPUs (AMD EPYC, Intel Xeon).", "r²SCAN+rVV10 single point on a slab in our DFT code, with a search for lower electronic states, 2 runs (64 to 79 atoms): 301 to 697 s each on 16 vCPUs (AMD EPYC, Intel Xeon).", "optB88-vdW single point on a slab in our DFT code, with a search for lower electronic states, 2 runs (64 to 79 atoms): 136 to 411 s each on 16 vCPUs (AMD EPYC, Intel Xeon).", "RPBE single point on a slab in our DFT code, with a search for lower electronic states, 2 runs (64 to 79 atoms): 103 to 548 s each on 16 vCPUs (AMD EPYC, Intel Xeon).", "searches for saddles and their ends with a learned potential, and not DFT (79 atoms): 13 s on one shared H100.", "rev-vdW-DF2 force constants of an adsorbate by finite differences in our DFT code, 3 runs (79 atoms): 739 to 820 s each on 16 vCPUs (AMD EPYC)."]}